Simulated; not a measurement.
{"formula": "Ce2InGe2", "space_group": "P4/mbm", "property": "a calculation that gave no result", "of": {"calculation": "a slab", "settings": {"faces": 3, "most_electrons": 2100, "hybrid_electrons": 1200, "states": true, "thickness": 12, "hybrid": false}, "face": "(2 1 0)", "cut": "1 of 2"}, "method": {"name": "a slab, for the crystal as relaxed in r²SCAN", "program": "dft"}, "notes": ["The remaining notes are on the crystal's structure and ground state.", "r²SCAN leaves the 4f electron of trivalent Ce at the Fermi level, which can make an insulator a metal. A partly filled 4f shell has several states in r²SCAN, and a calculation can end in one that is up to 0.1 eV per atom above the lowest.", "r²SCAN can give a metal moments that are too large, or that the real one lacks, and can choose the wrong order."], "caution": "The crystal's structure or ground state is in some doubt; see the notes after the results.", "structure": {"cell": {"a": 7.578, "c": 4.37}, "sites": [["Ce", "4g", 0.1814, 0.6814, 0], ["In", "2b", 0, 0, 0.5], ["Ge", "4h", 0.3832, 0.8832, 0.5]], "relaxed_in": "r²SCAN", "starting_structure": "a measured one from the Crystallography Open Database"}, "ground_state": {"method": "r²SCAN", "program": "dft", "energy_above_hull_meV_per_atom": 0, "magnetic_order": "antiferromagnetic", "kind_of_order_is_decided_in_this_method": false}, "notes_on_the_results": {"notes": ["The slab of (2 1 0) gave no values. A run needed more time or memory than it was given.", "The remaining notes are on the crystal's structure and ground state.", "The magnetic order is undecided, since the lowest states are too close to rank with confidence."]}, "run_times": {"this_calculation": ["The learned potential PET-OMat, first guess at the structure, which DFT may not use (20 atoms): 10 s on 4 vCPUs (AMD EPYC).", "The learned potential PET-OMat, screening and relaxations of candidate slabs, 4 runs: from 35 s (at most 96 atoms, 1 face) to 1.7 min (at most 96 atoms, 9 faces) on 16 vCPUs (AMD EPYC), summing to 4.7 min.", "r²SCAN relaxation in a fixed cell, with its SCF unconverged, 5 runs (spin-polarised, cell with vacuum): from 32 min (20 atoms, 36 k-points) to 89 min (40 atoms, 27 k-points) on 16 vCPUs (Intel Xeon), summing to 5.0 h.", "r²SCAN relaxation in a fixed cell, with its SCF unconverged (80 atoms, 18 k-points, spin-polarised, cell with vacuum): 2.8 h on 32 vCPUs (AMD EPYC).", "r²SCAN relaxation in a fixed cell, unfinished, 4 runs (spin-polarised, cell with vacuum): from 5.0 h (40 atoms, 27 k-points) to 5.0 h (80 atoms, 18 k-points) on 32 vCPUs (Intel Xeon), summing to 20 h.", "r²SCAN relaxation in a fixed cell (20 atoms, 36 k-points, spin-polarised, cell with vacuum, 5 steps): 80 min on 32 vCPUs (Intel Xeon).", "r²SCAN single point, with its SCF unconverged (20 atoms, 78 k-points, spin-polarised, cell with vacuum): 29 min on 16 vCPUs (Intel Xeon).", "r²SCAN single point (20 atoms, 78 k-points, spin-polarised, cell with vacuum): 83 min on 32 vCPUs (Intel Xeon).", "r²SCAN single point (20 atoms, 546 k-points, spin-polarised): 17 min on 16 vCPUs (Intel Xeon).", "r²SCAN relaxation in a fixed cell, out of memory, 2 runs (spin-polarised, cell with vacuum): 2 s (40 atoms, 20 k-points) and 6 s (80 atoms, 18 k-points) on 32 vCPUs (Intel Xeon).", "Together these used 912 vCPU-hours."]}}